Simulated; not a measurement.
{"formula": "Mg3Te2Se", "space_group": "Cc", "property": "lattice thermal conductivity", "of": {"temperature_K": 600}, "method": {"name": "the phonons' Boltzmann equation with three-phonon, four-phonon and isotope scattering, and wave-like tunnelling between branches, on forces from r²SCAN+rVV10", "program": "The DFT code, phono3py 4.13 and FourPhonon 1.3, with our own scripts for the force constants", "known_error": "In our tests near 300 K, some in PBEsol, crystals that were too anharmonic for this method or had imaginary modes came out at 0.3 to 4 times the measured value."}, "notes": ["Te and Se are ordered here on sites with like surroundings, over which a real sample may mix them at random. The conductivity is the ordered model's. Scattering by disorder is left out, so the disordered alloy's may be several times lower, above all where it mixes unlike masses.", "An element's sites are numbered in the order in which the structure lists them.", "Wavevectors q are in the reciprocal axes of the conventional cell.", "The values leave out spin–orbit coupling.", "The remaining notes are on the crystal's structure and ground state.", "The gap in r²SCAN+rVV10 is typically 20 to 30% too narrow, by our tests.", "With spin–orbit coupling a gap in r²SCAN+rVV10 is usually too narrow, so it needn't be nearer the real one than the gap without."], "caution": "Some of these results are doubtful; see the notes after them.", "values": {"conductivity_W_per_m_K": null}, "structure": {"cell": {"a": 7.672, "b": 13.301, "c": 7.658, "beta": 109.33}, "sites": [["Mg", "4a", 0, 0.0735, 0], ["Mg", "4a", 0.0055, 0.239, 0.5225], ["Mg", "4a", 0.0302, 0.416, 0.023], ["Te", "4a", 0.3851, 0.0843, 0.1393], ["Te", "4a", 0.3874, 0.254, 0.6392], ["Se", "4a", 0.3868, 0.4202, 0.1406]], "relaxed_in": "r²SCAN+rVV10", "starting_structure": "a calculated one from the Alexandria database"}, "ground_state": {"method": "r²SCAN+rVV10", "program": "dft", "energy_above_hull_meV_per_atom": 18, "magnetic_order": "none"}, "notes_on_the_results": {"notes": ["The conductivity isn't settled, since in displacements as large as thermal motion's at 600 K the cubic forces are 32.1% of the harmonic ones, and we trust force constants of the lattice at rest only up to 30%. Its phonons' widths are on average 2.2% of their frequencies. The fitted force constants give no imaginary phonon.", "The solution itself came to 3.77 W/(m K), as a mean over directions. That and the figures below may be far off, and count as no values. In our tests, crystals that were too anharmonic mostly came out at 0.4 to 0.9 times their measured conductivities, but CuI at 4 times. The force constants were fitted to the forces in 142 randomly displaced supercells, with Born charges found by perturbation theory with r²SCAN.", "By direction, the solution came to 3.94 W/(m K) along a, 3.49 along b and 3.94 along c, and its principal values are 3.49, 3.84 and 3.99. The lowest lies along b.", "The heat capacity is 1.32 MJ/(m³ K). In displacements as large as classical thermal motion's, the cubic forces are 32% of the harmonic ones. The strongest bonds set that figure, which says little of a loosely held atom. Over all the modes, most of which carry little heat, the phonons' widths are on average 2.2% of their frequencies, and would be 1.0% without four-phonon scattering. Four-phonon collisions make 26% of the scattering of those that carry the heat.", "Half of the heat is carried by phonons below 34 cm⁻¹, and nine tenths below 80, in a spectrum that reaches 310 and whose widest gap runs from 147 to 231. Half is carried by free paths of over 56 nm, in modes that hold 1.1% of the heat capacity. Half is carried by phonons that are faster than 2.1 km/s, and half by those that live longer than 25 ps. These medians follow whichever modes still carry the heat, so more scattering can raise them.", "By frequency, 17% of the heat is carried below 20 cm⁻¹, and from there, in steps of 10 cm⁻¹, the shares are 27, 18, 12, 6, 5, 4, 4 and 2%, with 4% above 100. By branch, counted from the lowest at each wavevector, the first 6 carry 23, 29, 20, 4, 3 and 2%, and the other 30 together 19%.", "These are the 8 modes with the largest shares of the heat on this mesh of 810 wavevectors, each with its number of equivalent wavevectors, its frequency, speed and lifetime, and their joint share: branch 3 at q = (0, 1/5, 0), ×2, 21 cm⁻¹, 4.1 km/s, 96 ps, 2.3%; branch 3 at q = (0, 0, 1/9), ×2, 23 cm⁻¹, 4.4 km/s, 80 ps, 2.1%; branch 3 at q = (1/9, 0, 0), ×2, 23 cm⁻¹, 4.4 km/s, 79 ps, 2.1%; branch 3 at q = (0, 1/5, 1/9), ×4, 28 cm⁻¹, 3.9 km/s, 52 ps, 2.0%; branch 3 at q = (1/9, 1/5, 0), ×4, 29 cm⁻¹, 4.0 km/s, 47 ps, 1.8%; branch 2 at q = (1/9, 1/5, 0), ×4, 17 cm⁻¹, 2.5 km/s, 120 ps, 1.8%; branch 3 at q = (1/9, 1/5, −1/9), ×4, 34 cm⁻¹, 4.2 km/s, 37 ps, 1.6%; branch 2 at q = (0, 1/5, 0), ×2, 13 cm⁻¹, 2.5 km/s, 170 ps, 1.5%. The modes nearest Γ also stand for the longer waves that the mesh misses, so their shares, and those of the lowest frequencies, depend on the mesh. The four-phonon rates are sampled at random, so the lifetime and share of a mode that is scattered mostly that way can be far off.", "It would be 38% higher without four-phonon scattering, 1% higher with one isotope of each element, and 1% lower by relaxation times, which treat every collision as resisting the flow. Tunnelling between modes gives 4% of it, or 0.16 W/(m K), which is left out of the shares of the heat above. Our own correction for the longest sound waves, which phono3py's mesh samples poorly, gives 11% of the conductivity. In grains of 100 nm, whose walls scatter every phonon, it is 2.32 W/(m K), or 62% as much. Of the heat in those grains, tunnelling aside, half is carried below 43 cm⁻¹ and nine tenths below 88, and the lowest three branches carry 58%. With the bulk crystal's tunnelling, the conductivity within such a grain is 2.38 W/(m K) along a, 2.14 along b and 2.44 along c. Tunnelling isn't calculated again for the mean values without four-phonon scattering, with one isotope of each element and in grains, but is held at 0.16 W/(m K).", "By the fitted force constants, the lowest optical mode at Γ is 44 cm⁻¹, moving the atoms mostly along a, with 71% of its kinetic energy on Te (38% on Te1 and 33% on Te2), 17% on Mg and 12% on Se; and the lowest mode of the waves that double the cell, at q = (0, 0, 1/2), is 34 cm⁻¹, with 66% of its kinetic energy on Te (33% on Te2 and 33% on Te1), 17% on Mg and 16% on Se. Under 40 cm⁻¹ the fit can be off by tens of cm⁻¹, and can hide a weak instability.", "A separate calculation of its harmonic spectrum, by frozen waves, found no imaginary mode at its own wavevectors."]}, "run_times": {"this_property": ["Drawing of randomly displaced supercells: 1 s on 4 vCPUs (AMD EPYC).", "r²SCAN+rVV10 single point, 146 runs: from 9 s (36 atoms, 6 k-points) to 59 s (60 atoms, 2×2×2 k-mesh) on 16 vCPUs, summing to 56 min.", "r²SCAN DFPT permittivity and Born charges with their ground state (12 atoms, 36 k-points, further k-points of its own for the field's response): 5.5 min on 4 vCPUs (Intel Xeon Platinum 8488C).", "phono3py and FourPhonon, phonon Boltzmann transport with three-phonon scattering and randomly sampled four-phonon processes, after a fit of force constants to given forces (12 atoms, 810 three-phonon q-points): 7.6 min on 16 vCPUs (Intel Xeon).", "Together these used 17 vCPU-hours."]}}